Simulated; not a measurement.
{"formula": "LaCo2Ge2", "space_group": "P4/nmm", "property": "magnetic moments under pressure", "method": {"name": "r²SCAN, from cells of slightly less and more volume with the shape and atoms relaxed, at 0 K", "program": "dft", "known_error": "In our tests of r²SCAN on three strongly magnetic metals, the net moment's fall with pressure was within 12% of the measured one in two of them, but three times too small in YFe₂, and in 29 crystals whose d ln m/d ln V was 1 or more, another meta-GGA found no magnetic order in half, and typically differed by a factor of two in the rest."}, "notes": ["The remaining notes are on the crystal's structure and ground state.", "r²SCAN puts the magnetic metals Cr, Fe and Co too low in energy beside many of their compounds, so one that has been made can seem unstable, most of all where that element is among its competing phases.", "r²SCAN can give a metal moments that are too large, or that the real one lacks, and can choose the wrong order."], "caution": "Some of these results are doubtful; see the notes after them.", "structure": {"origin_choice": 2, "cell": {"a": 4.181, "c": 9.794}, "sites": [["La", "2c", 0.25, 0.25, 0.2535], ["Co", "2a", 0.75, 0.25, 0], ["Co", "2c", 0.25, 0.25, 0.6211], ["Ge", "2b", 0.75, 0.25, 0.5], ["Ge", "2c", 0.25, 0.25, 0.8694]], "relaxed_in": "r²SCAN", "starting_structure": "a calculated one from the Alexandria database"}, "values": {"log_moment_slope_with_log_volume": 1.77, "hydrostatic_bulk_modulus_GPa": 110}, "ground_state": {"method": "r²SCAN", "program": "dft", "energy_above_hull_meV_per_atom": 78, "magnetic_order": "antiferromagnetic"}, "notes_on_the_results": {"notes": ["With 2% less and more volume (steps of 0.02 in ln V), and the shape and atoms relaxed, in the same magnetic order, the pressure changes by +2.29 and −2.11 GPa, which is a bulk modulus of 110 GPa. Each 1% of volume changes a by 0.33% and c by 0.34%.", "The integral of the spin density's size, which is 0.37 μB per atom, changes by −3.77% when squeezed and by +3.31% when stretched, so d ln m/d ln V is 1.77.", "Its elastic constants didn't settle whether the structure is mechanically stable, and these results are for it with its symmetry kept.", "The remaining notes are on the crystal's structure and ground state.", "The crystal lies 78 meV per atom above another structure of this formula, one from the Materials Project in space group I4/mmm.", "In its magnetic order, a distortion strains the crystal by up to 0.5%, which is averaged out in the structure that is given."]}, "run_times": {"this_property": ["r²SCAN relaxation in a fixed cell, 6 runs (20 atoms, 280 k-points, spin-polarised): from 78 s (2 steps) to 3.2 min (4 steps) on 16 vCPUs (Intel Xeon), summing to 14 min."]}}